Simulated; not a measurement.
{"material": "NbRh on AlN(10-10)", "family": "contacts to nitride semiconductors", "design": {"semiconductor": "AlN", "face": "(10-10)", "contact": "NbRh"}, "name": "NbRh on AlN(10-10)", "semiconductor": "AlN", "semiconductor_face": "(10-10)", "contact": "NbRh", "contact_structure": "relaxed from COD 2310202", "contact_space_group": "P4/mmm", "spin": "none, so any magnetic order is left out", "terminating_element": null, "segregated_element": null, "method": "Periodic cells of alternating semiconductor and contact, each with two interfaces and its own orientation of the contact, which takes the strain. The learned potential PET-MAD chose each cell's endings and arrangement. Our DFT code then relaxed all but the semiconductor's middle in r²SCAN (PAW, 480 eV). A barrier joins r²SCAN's Fermi level to the bulk's HSE06 band edges through the electrostatic potential in that middle, with spin–orbit coupling in the valence edge. It and the interface energy are means of the cell's two interfaces. The interface energy is against the bulk semiconductor and the strained contact, whose strain energy is the learned potential's, at the chemical potentials given, which are in the middle of any range that is left free, and against the pure element for any added atoms. That with no reservoir has each cell at the potentials that favour it least, of those that the two crystals allow. A relaxation has settled once its forces are under 0.12 eV/Å and the next step promises under 0.03 eV, or once they are under 0.35 eV/Å and two steps have gained under 0.03 eV.", "check_against_measurements": {"summary": "This method failed its comparison with measurements on such contacts. Against published electron barriers of 13 contacts on GaN and AlN, it was 1.16 eV off (root mean square), though studies of n-type and p-type layers differ by more than that among themselves. Within one study, the difference between two contacts was 1.00 eV off, which is worse than the 0.42 eV of predicting none. AlGaN₂, BN, most compounds and interface energies are unchecked. That comparison came before the search was made to favour stoichiometric faces, and a rerun of most of its cases was still worse than predicting none. The calculated gaps of GaN and AlN are 3.15 and 5.61 eV, against a measured 3.43 (Liu et al., MRS Proceedings) and 6.02 (Physical Review B 82, 075208, 2010). So these values are this method's, and aren't known to be a real contact's.", "properties": {}}, "notes": ["with one cell, the barrier is that of the arrangement found, and another search could give a different one", "every interface is clean and at 0 K; the search lets the outer 3 to 4 Å of each crystal mix, which for a reactive metal can take up most or all of the contact, as that may be only 11 Å thick", "the search is short and can miss the lowest arrangement, and the barriers have no image lowering or band bending", "the k-mesh is shifted to leave out the zone's centre, so states at a band's very edge aren't sampled; a negative barrier means that the Fermi level lies in the band, and its size is rough", "VASP supplied the band edges' small steps from the k-mesh to the true extrema, and the spin–orbit shift", "in choosing the cells, any more or less N than a stoichiometric face has was priced at whichever end of the semiconductor's range of chemical potentials favours it least"], "electron_barrier_eV": 2.65, "hole_barrier_eV": 2.96, "hse06_band_gap_eV": 5.61, "interface_energy_J_per_m2": 1.9, "interface_energy_with_no_reservoir_J_per_m2": 1.9, "values_are": "means over the cells", "cells_without_a_result": 0, "barrier_standard_error_eV": 0.27, "barrier_standard_error_is": "from the 0.27 eV by which such a contact's cells usually scatter", "chemical_potentials_against_the_elements_eV": {"Al": -1.63, "N": -1.63, "Nb": -0.45, "Rh": -0.45}, "cells": [{"contact_face": "(110)", "contact_strains_percent": [5.3, -5.4], "area_angstrom2": 61.8, "formula": "Al72N72Nb28Rh28", "electron_barrier_eV": 2.65, "hole_barrier_eV": 2.96, "interface_energy_J_per_m2": 1.9, "rough_electron_barriers_at_the_semiconductors_upper_and_lower_faces_from_the_field_in_its_middle_eV": [2.51, 2.8], "k_mesh": [4, 4, 1], "largest_force_eV_per_angstrom": 0.118, "relaxation_settled": true, "thickest_mixed_layer_angstrom": 1.4, "contact_atoms": 56, "contact_atoms_over_3.6_angstrom_from_the_semiconductors": 37, "structure_from_the_learned_potential": {"lattice_angstrom": [[3.106, 4.974, 0.0], [-9.318, 4.974, 0.0], [1.909, -1.67, 39.477]], "species": ["Rh", "Rh", "Nb", "Rh", "Nb", "Nb", "Rh", "Nb", "Rh", "Nb", "Rh", "Rh", "Rh", "Nb", "Nb", "Nb", "Al", "Al", "Al", "Al", "N", "N", "N", "N", "N", "Al", "N", "Al", "N", "Al", "Al", "N", "Al", "N", "Al", "N", "N", "Al", "N", "Al", "N", "N", "N", "N", "Al", "Al", "Al", "Al", "Al", "N", "Al", "N", "Al", "N", "Al", "N", "Al", "N", "Al", "N", "Al", "N", "Al", "N", "Al", "N", "Al", "N", "Al", "N", "Al", "N", "Al", "N", "Al", "N", "Al", "N", "Al", "N", "Al", "N", "Al", "N", "Al", "N", "Al", "N", "Al", "N", "Al", "N", "Al", "N", "Al", "N", "Al", "N", "Al", "N", "Al", "N", "Al", "N", "Al", "N", "Al", "N", "Al", "N", "Al", "N", "Al", "N", "Al", "N", "Al", "N", "Al", "N", "Al", "N", "Al", "N", "Al", "N", "Al", "N", "Al", "Al", "Al", "Al", "N", "N", "N", "N", "Al", "Al", "Al", "N", "N", "N", "Al", "N", "N", "Al", "Al", "Al", "Al", "N", "N", "N", "N", "N", "N", "N", "Al", "Al", "Al", "Nb", "Al", "Nb", "Nb", "Nb", "Rh", "Rh", "Rh", "Rh", "Rh", "Rh", "Nb", "Nb", "Nb", "Nb", "Rh", "Rh", "Nb", "Nb", "Nb", "Nb", "Rh", "Rh", "Rh", "Rh", "Nb", "Nb", "Nb", "Nb", "Rh", "Rh", "Rh", "Rh", "Nb", "Nb", "Nb", "Nb", "Rh", "Rh", "Rh", "Rh"], "cartesian_positions_angstrom": [[-5.7, 6.693, -15.578], [2.86, 4.684, -15.615], [-3.793, 9.074, -15.537], [-1.587, 3.249, -15.522], [0.061, 5.635, -15.596], [-3.311, 5.306, -15.642], [-1.579, 7.774, -15.441], [1.015, 2.452, -15.253], [-7.63, 5.454, -13.516], [1.725, 5.706, -13.597], [-1.559, 5.529, -13.585], [-4.614, 5.23, -13.489], [-0.263, 3.061, -13.178], [-3.122, 2.964, -13.256], [-3.246, 7.598, -13.107], [-5.995, 7.981, -13.237], [-0.065, 4.993, -11.246], [-3.144, 5.03, -11.233], [-6.213, 5.027, -11.275], [-9.233, 5.004, -11.224], [-3.121, 3.118, -11.19], [-3.118, 8.068, -11.157], [-6.184, 8.06, -11.194], [0.016, 3.142, -11.107], [1.565, 5.592, -10.426], [-1.542, 2.512, -10.34], [-1.586, 5.595, -10.303], [-1.546, 7.475, -10.29], [-4.684, 5.571, -10.285], [-7.764, 7.484, -10.327], [-4.669, 7.45, -10.266], [-7.732, 5.592, -10.298], [1.556, 4.987, -8.547], [-1.563, 3.071, -8.538], [-1.564, 4.967, -8.504], [-4.664, 3.081, -8.513], [1.565, 3.094, -8.538], [-4.668, 4.971, -8.483], [-4.657, 8.063, -8.508], [-7.754, 4.987, -8.495], [0.003, 5.564, -7.649], [-0.004, 0.605, -7.646], [-3.109, 5.567, -7.619], [-6.214, 5.578, -7.611], [-3.104, 2.49, -7.618], [0.002, 2.506, -7.631], [-6.217, 7.477, -7.608], [-3.105, 7.463, -7.604], [-3.105, 4.982, -5.816], [-3.107, 3.083, -5.835], [0.002, 4.986, -5.828], [0.0, 3.087, -5.841], [-6.212, 4.987, -5.813], [-3.106, 8.063, -5.829], [-0.002, 0.02, -5.828], [-6.211, 8.068, -5.831], [-4.659, 2.501, -4.931], [-1.553, 5.576, -4.931], [-1.553, 2.501, -4.931], [1.553, 5.576, -4.931], [-4.659, 7.475, -4.931], [-4.659, 5.576, -4.931], [1.553, 2.501, -4.931], [-7.765, 5.576, -4.931], [-1.553, 4.988, -3.138], [-1.553, 3.089, -3.138], [1.553, 4.988, -3.138], [1.553, 3.089, -3.138], [-4.659, 4.988, -3.138], [-4.659, 3.089, -3.138], [-7.765, 4.988, -3.138], [-4.659, 8.062, -3.138], [-3.106, 2.501, -2.242], [0.0, 5.576, -2.242], [0.0, 2.501, -2.242], [0.0, 0.602, -2.242], [-3.106, 7.475, -2.242], [-3.106, 5.576, -2.242], [-6.212, 7.475, -2.242], [-6.212, 5.576, -2.242], [0.0, 4.988, -0.448], [0.0, 3.089, -0.448], [0.0, 0.014, -0.448], [-6.212, 8.062, -0.448], [-3.106, 4.988, -0.448], [-3.106, 3.089, -0.448], [-6.212, 4.988, -0.448], [-3.106, 8.062, -0.448], [-1.553, 2.501, 0.448], [1.553, 5.576, 0.448], [1.553, 2.501, 0.448], [-7.765, 5.576, 0.448], [-4.659, 2.501, 0.448], [-1.553, 5.576, 0.448], [-4.659, 7.475, 0.448], [-4.659, 5.576, 0.448], [1.553, 4.988, 2.242], [1.553, 3.089, 2.242], [-7.765, 4.988, 2.242], [-4.659, 8.062, 2.242], [-1.553, 4.988, 2.242], [-1.553, 3.089, 2.242], [-4.659, 4.988, 2.242], [-4.659, 3.089, 2.242], [0.0, 2.501, 3.138], [0.0, 0.602, 3.138], [-6.212, 7.475, 3.138], [-6.212, 5.576, 3.138], [-3.106, 2.501, 3.138], [0.0, 5.576, 3.138], [-3.106, 7.475, 3.138], [-3.106, 5.576, 3.138], [0.0, 0.014, 4.931], [-6.212, 8.062, 4.931], [-6.212, 4.988, 4.931], [-3.106, 8.062, 4.931], [0.0, 4.988, 4.931], [0.0, 3.089, 4.931], [-3.106, 4.988, 4.931], [-3.106, 3.089, 4.931], [1.553, 2.5, 5.817], [-7.764, 5.575, 5.841], [-4.66, 7.476, 5.815], [-4.66, 5.578, 5.838], [-1.552, 2.5, 5.822], [1.554, 5.575, 5.84], [-4.657, 2.499, 5.814], [-1.554, 5.575, 5.838], [-7.763, 4.988, 7.618], [-4.66, 4.983, 7.613], [1.554, 4.983, 7.616], [-1.549, 4.981, 7.614], [1.557, 3.084, 7.627], [-4.664, 8.065, 7.626], [-4.658, 3.088, 7.623], [-1.549, 3.083, 7.635], [-3.107, 7.467, 8.476], [-6.215, 7.473, 8.505], [0.009, 2.492, 8.512], [0.005, 0.59, 8.542], [0.002, 5.571, 8.527], [-6.209, 5.581, 8.543], [-3.106, 2.491, 8.506], [-3.111, 5.577, 8.524], [-3.086, 8.097, 10.281], [0.009, 4.983, 10.304], [-3.094, 4.99, 10.296], [-6.22, 9.968, 10.321], [-6.21, 5.027, 10.322], [-6.247, 8.052, 10.338], [0.03, 3.093, 10.313], [-3.111, 3.113, 10.31], [1.552, 5.639, 11.171], [-1.548, 5.584, 11.178], [-7.768, 5.503, 11.263], [-4.645, 5.597, 11.246], [-1.539, 2.626, 11.275], [-1.525, 7.495, 11.293], [1.516, 2.497, 11.358], [-4.612, 7.596, 11.531], [-4.645, 4.892, 13.094], [1.592, 5.517, 13.169], [-1.534, 5.299, 13.252], [-8.033, 5.246, 13.363], [-0.09, 3.115, 13.507], [-3.008, 7.868, 13.447], [-3.062, 2.872, 13.6], [-6.573, 7.929, 13.643], [-3.27, 5.272, 15.272], [-0.114, 5.572, 15.463], [-5.906, 6.015, 15.328], [-1.484, 3.051, 15.664], [-4.806, 2.728, 15.588], [2.168, 4.298, 15.795], [-4.563, 8.457, 15.622], [0.837, 1.566, 15.658], [0.347, 3.7, 17.789], [-3.278, 2.925, 17.731], [-3.818, 6.802, 17.576], [-8.168, 4.906, 17.79], [-6.525, 7.311, 17.635], [-1.167, 1.236, 17.7], [-1.743, 5.383, 17.651], [-5.458, 4.54, 17.431], [-1.518, 3.354, 19.744], [-2.007, 7.458, 19.699], [-6.264, 5.618, 19.724], [2.217, 4.269, 19.772], [0.746, 1.768, 19.8], [0.043, 5.825, 19.735], [-3.711, 5.035, 19.694], [-4.718, 7.984, 19.814], [-3.312, 2.99, 21.743], [-4.057, 6.517, 21.825], [-8.414, 4.853, 21.899], [0.413, 3.814, 21.754], [-1.237, 1.346, 21.757], [-1.746, 5.468, 21.845], [-5.77, 4.235, 21.92], [-6.653, 7.149, 21.922]]}, "structure_relaxed_in_r2scan": {"lattice_angstrom": [[3.106, 4.974, 0.0], [-9.318, 4.974, 0.0], [1.985, -1.635, 39.436]], "species": ["Rh", "Rh", "Nb", "Rh", "Nb", "Nb", "Rh", "Nb", "Rh", "Nb", "Rh", "Rh", "Rh", "Nb", "Nb", "Nb", "Al", "Al", "Al", "Al", "N", "N", "N", "N", "N", "Al", "N", "Al", "N", "Al", "Al", "N", "Al", "N", "Al", "N", "N", "Al", "N", "Al", "N", "N", "N", "N", "Al", "Al", "Al", "Al", "Al", "N", "Al", "N", "Al", "N", "Al", "N", "Al", "N", "Al", "N", "Al", "N", "Al", "N", "Al", "N", "Al", "N", "Al", "N", "Al", "N", "Al", "N", "Al", "N", "Al", "N", "Al", "N", "Al", "N", "Al", "N", "Al", "N", "Al", "N", "Al", "N", "Al", "N", "Al", "N", "Al", "N", "Al", "N", "Al", "N", "Al", "N", "Al", "N", "Al", "N", "Al", "N", "Al", "N", "Al", "N", "Al", "N", "Al", "N", "Al", "N", "Al", "N", "Al", "N", "Al", "N", "Al", "N", "Al", "N", "Al", "Al", "Al", "Al", "N", "N", "N", "N", "Al", "Al", "Al", "N", "N", "N", "Al", "N", "N", "Al", "Al", "Al", "Al", "N", "N", "N", "N", "N", "N", "N", "Al", "Al", "Al", "Nb", "Al", "Nb", "Nb", "Nb", "Rh", "Rh", "Rh", "Rh", "Rh", "Rh", "Nb", "Nb", "Nb", "Nb", "Rh", "Rh", "Nb", "Nb", "Nb", "Nb", "Rh", "Rh", "Rh", "Rh", "Nb", "Nb", "Nb", "Nb", "Rh", "Rh", "Rh", "Rh", "Nb", "Nb", "Nb", "Nb", "Rh", "Rh", "Rh", "Rh"], "cartesian_positions_angstrom": [[-5.696, 6.702, -15.621], [2.877, 4.657, -15.564], [-3.786, 9.084, -15.556], [-1.662, 3.25, -15.436], [0.106, 5.566, -15.624], [-3.294, 5.334, -15.653], [-1.631, 7.699, -15.471], [1.01, 2.449, -15.262], [-7.577, 5.462, -13.551], [1.728, 5.782, -13.633], [-1.455, 5.559, -13.574], [-4.6, 5.243, -13.508], [-0.179, 3.148, -13.191], [-3.198, 2.975, -13.235], [-3.245, 7.637, -13.122], [-6.004, 7.891, -13.228], [-0.075, 5.015, -11.249], [-3.141, 5.064, -11.25], [-6.21, 5.058, -11.292], [-9.224, 5.016, -11.252], [-3.11, 3.138, -11.184], [-3.112, 8.075, -11.168], [-6.188, 8.069, -11.193], [0.012, 3.157, -11.085], [1.567, 5.602, -10.419], [-1.542, 2.519, -10.345], [-1.588, 5.614, -10.279], [-1.544, 7.488, -10.298], [-4.682, 5.584, -10.27], [-7.764, 7.491, -10.327], [-4.667, 7.459, -10.278], [-7.736, 5.602, -10.287], [1.558, 4.995, -8.566], [-1.563, 3.078, -8.524], [-1.565, 4.977, -8.514], [-4.661, 3.09, -8.505], [1.568, 3.103, -8.525], [-4.666, 4.982, -8.495], [-4.654, 8.069, -8.503], [-7.753, 4.994, -8.509], [0.006, 5.568, -7.643], [-0.004, 0.609, -7.642], [-3.109, 5.573, -7.609], [-6.213, 5.583, -7.604], [-3.105, 2.494, -7.622], [0.003, 2.51, -7.638], [-6.213, 7.482, -7.615], [-3.104, 7.469, -7.611], [-3.106, 4.983, -5.822], [-3.106, 3.084, -5.827], [0.004, 4.986, -5.837], [0.0, 3.087, -5.834], [-6.213, 4.987, -5.82], [-3.106, 8.063, -5.822], [-0.003, 0.02, -5.838], [-6.211, 8.068, -5.824], [-4.659, 2.501, -4.931], [-1.553, 5.576, -4.931], [-1.553, 2.501, -4.931], [1.553, 5.576, -4.931], [-4.659, 7.475, -4.931], [-4.659, 5.576, -4.931], [1.553, 2.501, -4.931], [-7.765, 5.576, -4.931], [-1.553, 4.988, -3.138], [-1.553, 3.089, -3.138], [1.553, 4.988, -3.138], [1.553, 3.089, -3.138], [-4.659, 4.988, -3.138], [-4.659, 3.089, -3.138], [-7.765, 4.988, -3.138], [-4.659, 8.062, -3.138], [-3.106, 2.501, -2.242], [0.0, 5.576, -2.242], [0.0, 2.501, -2.242], [0.0, 0.602, -2.242], [-3.106, 7.475, -2.242], [-3.106, 5.576, -2.242], [-6.212, 7.475, -2.242], [-6.212, 5.576, -2.242], [0.0, 4.988, -0.448], [0.0, 3.089, -0.448], [0.0, 0.014, -0.448], [-6.212, 8.062, -0.448], [-3.106, 4.988, -0.448], [-3.106, 3.089, -0.448], [-6.212, 4.988, -0.448], [-3.106, 8.062, -0.448], [-1.553, 2.501, 0.448], [1.553, 5.576, 0.448], [1.553, 2.501, 0.448], [-7.765, 5.576, 0.448], [-4.659, 2.501, 0.448], [-1.553, 5.576, 0.448], [-4.659, 7.475, 0.448], [-4.659, 5.576, 0.448], [1.553, 4.988, 2.242], [1.553, 3.089, 2.242], [-7.765, 4.988, 2.242], [-4.659, 8.062, 2.242], [-1.553, 4.988, 2.242], [-1.553, 3.089, 2.242], [-4.659, 4.988, 2.242], [-4.659, 3.089, 2.242], [0.0, 2.501, 3.138], [0.0, 0.602, 3.138], [-6.212, 7.475, 3.138], [-6.212, 5.576, 3.138], [-3.106, 2.501, 3.138], [0.0, 5.576, 3.138], [-3.106, 7.475, 3.138], [-3.106, 5.576, 3.138], [0.0, 0.014, 4.931], [-6.212, 8.062, 4.931], [-6.212, 4.988, 4.931], [-3.106, 8.062, 4.931], [0.0, 4.988, 4.931], [0.0, 3.089, 4.931], [-3.106, 4.988, 4.931], [-3.106, 3.089, 4.931], [1.552, 2.498, 5.826], [-7.763, 5.572, 5.835], [-4.66, 7.475, 5.828], [-4.661, 5.575, 5.834], [-1.553, 2.499, 5.827], [1.553, 5.573, 5.83], [-4.66, 2.501, 5.828], [-1.554, 5.575, 5.829], [-7.768, 4.982, 7.629], [-4.665, 4.984, 7.627], [1.548, 4.978, 7.62], [-1.558, 4.983, 7.621], [1.551, 3.078, 7.622], [-4.667, 8.06, 7.627], [-4.667, 3.088, 7.622], [-1.555, 3.084, 7.622], [-3.115, 7.477, 8.52], [-6.217, 7.461, 8.515], [-0.002, 2.488, 8.522], [-0.003, 0.586, 8.524], [-0.006, 5.57, 8.513], [-6.216, 5.569, 8.545], [-3.111, 2.494, 8.516], [-3.114, 5.585, 8.519], [-3.099, 8.09, 10.311], [0.002, 4.97, 10.303], [-3.107, 5.0, 10.301], [-6.239, 9.961, 10.319], [-6.223, 5.009, 10.35], [-6.259, 8.048, 10.314], [0.01, 3.086, 10.3], [-3.116, 3.123, 10.284], [1.534, 5.626, 11.152], [-1.554, 5.583, 11.173], [-7.796, 5.484, 11.252], [-4.646, 5.624, 11.243], [-1.564, 2.604, 11.284], [-1.525, 7.508, 11.283], [1.495, 2.486, 11.354], [-4.71, 7.62, 11.608], [-4.551, 4.908, 13.031], [1.584, 5.46, 13.17], [-1.449, 5.343, 13.216], [-8.055, 5.268, 13.377], [-0.169, 3.11, 13.501], [-2.911, 7.958, 13.456], [-3.083, 2.834, 13.559], [-6.684, 7.885, 13.607], [-3.22, 5.306, 15.141], [0.077, 5.641, 15.463], [-6.074, 5.848, 15.218], [-1.483, 3.141, 15.685], [-4.753, 2.676, 15.587], [2.51, 4.505, 15.78], [-4.554, 8.069, 15.485], [0.872, 1.874, 15.697], [0.503, 3.877, 17.77], [-3.236, 2.968, 17.706], [-3.887, 6.638, 17.488], [-8.114, 4.895, 17.65], [-6.473, 7.329, 17.586], [-1.044, 1.357, 17.744], [-1.686, 5.498, 17.598], [-5.42, 4.535, 17.388], [-1.416, 3.473, 19.69], [-1.897, 7.445, 19.679], [-6.328, 5.539, 19.649], [2.402, 4.262, 19.763], [0.835, 1.874, 19.746], [0.174, 5.869, 19.702], [-3.691, 5.026, 19.684], [-4.567, 7.933, 19.674], [-3.183, 3.047, 21.726], [-4.009, 6.559, 21.76], [-8.342, 4.933, 21.928], [0.54, 3.86, 21.706], [-1.129, 1.337, 21.726], [-1.674, 5.549, 21.786], [-5.71, 4.276, 21.9], [-6.531, 7.18, 21.833]]}}], "run_times": ["structure search with the learned potential PET-MAD (200 atoms): 1,022 s on 16 vCPUs (Intel Xeon).", "r²SCAN relaxation in our DFT code (200 atoms): 391 s on 16 vCPUs (AMD EPYC).", "r²SCAN single point in our DFT code (200 atoms): 1,016 s on 16 vCPUs (AMD EPYC)."]}